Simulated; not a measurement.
{"formula": "Na2VSiO4(CO3)", "space_group": "P2_1/m", "property": "magnetic ground state among collinear orders", "method": {"name": "r²SCAN+U (U = 1 eV on V)", "program": "dft", "known_error": "On oxides and halides with a U in our tests, it told rightly whether a magnet has a net moment or is an antiferromagnet in 158 of 184, missed measured ordered moments by 0.3 μB on average, and gave an order to 10 of 11 that really have none. Its competing phases and elements may have used any of our builds. Put on one zero, their energies agreed within 0.13 meV per atom in nine of ten, but about one magnetic run in fifty ended in another state."}, "notes": ["The moments are spins alone, and a site's is that within a sphere whose radius is about 0.4 of its atom's shortest bond.", "A U can give moments to a compound with one d electron that really has none, as it does the metal SrVO₃, and VO₂, whose ions really pair."], "caution": "Some of these results are doubtful; see the notes after them.", "structure": {"cell": {"a": 5.296, "b": 6.536, "c": 8.883, "beta": 92.44}, "sites": [["Na", "4f", 0.2319, 0.001, 0.2797], ["V", "2e", 0.2029, 0.25, 0.8581], ["Si", "2e", 0.7289, 0.25, 0.0683], ["C", "2e", 0.2782, 0.25, 0.5831], ["O", "2e", 0.0541, 0.25, 0.6367], ["O", "2e", 0.3227, 0.25, 0.4469], ["O", "2e", 0.4241, 0.25, 0.0201], ["O", "2e", 0.456, 0.25, 0.6904], ["O", "2e", 0.8724, 0.25, 0.9072], ["O", "4f", 0.1984, 0.5468, 0.838]], "relaxed_in": "r²SCAN+U (U = 1 eV on V)", "starting_structure": "a calculated one from the Materials Project"}, "values": {"magnetic_order": "ferromagnetic", "kind_of_order_is_decided_in_this_method": false, "net_moment_μB_per_formula_unit": 1.0, "magnetisation_T": 0.076, "site_moments_μB": {"V": 0.79}, "list_of_orders": [{"order": "spins opposed in none of the V–V pairs at 4.70 Å, none at 5.12 Å, none at 5.30 Å and all at 7.39 Å", "energy_meV_per_magnetic_atom": 0.0}, {"order": "parallel spins", "energy_meV_per_magnetic_atom": 0}, {"order": "spins opposed in half of the V–V pairs at 4.70 Å, half at 5.12 Å, none at 5.30 Å and half at 7.39 Å", "energy_meV_per_magnetic_atom": 1.1}, {"order": "spins opposed in half of the V–V pairs at 4.70 Å, half at 5.12 Å, half at 5.30 Å and half at 7.39 Å", "energy_meV_per_magnetic_atom": 1.2}, {"order": "spins opposed in all of the V–V pairs at 4.70 Å, none at 5.12 Å, all at 5.30 Å and none at 7.39 Å", "energy_meV_per_magnetic_atom": 1.6}]}, "ground_state": {"method": "r²SCAN+U", "program": "dft", "energy_above_hull_meV_per_atom": 46}, "notes_on_the_results": {"notes": ["By their coarse meshes of k-points, the list's energies can be several meV off.", "The magnetic order is undecided, since the lowest states are too close to rank with confidence. One of them has opposed spins and no net moment, and the values are for another.", "This is the lowest state found from 12 collinear starts. The list's distances and energies, per V, are from rougher runs with fewer k-points, on the structure relaxed from parallel spins. With the full k-points, and relaxed only where that promised a gain, the best other state lies within 0.1 meV per V of it. In the rougher runs, an opposed order at +2.7 meV per V has a gap in r²SCAN+U that is 0.23 eV wider than parallel spins'. The list leaves out further states, from +1.2 up.", "The electrons with a U may settle in several states, and this is the lowest that a search found in this cell."]}}